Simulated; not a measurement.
{"formula": "Ba4AgAu3", "space_group": "Pmm2", "property": "orbital make-up of the electronic states", "method": {"name": "r²SCAN, with Löwdin's projections of the states", "program": "our DFT code", "known_error": "In our tests on 61 crystals, our DFT code and VASP agreed within 0.05 eV on a centre and 1 point on a share nine times in ten, but another choice of orbitals often changes a share by 10 to 60% of itself, and typically moves a centre by 0.1 eV, or by 0.3 for an early metal's d and 0.7 for a metal's p."}, "notes": ["Our DFT code projects the states on free atoms' orbitals, made orthogonal by Löwdin's method, and our own script averages over energy, so counts and shares are approximate.", "A shell's centre is the mean energy of the middle 80% of its filled states, over all its element's atoms, and its marks are the means around their 10% and 90% points. Its count includes its share of the bonds, so a formally empty shell has one too.", "Energies are from the Fermi level, and states are counted down to −12 eV, or −17 for Ba 5p. A shell may have gaps between its marks, so its centre is a mean and needn't be a level. Weight in a distant band can pull a mark far out, and the centre too.", "Densities of states are of both spins, and are converged to about 5%, except beside narrow peaks and in dips. Those at the Fermi level are averaged over about 0.1 eV, so beside a steep edge they take in its tail.", "The rest of the states lies in shells that aren't named, such as most elements' outer s, or in no orbital, as between the atoms. Most metals' empty p shells aren't projected on, so their neighbours' counts and shares take in part of that weight.", "The empty d shell of Ba is projected on for the shares, and not for the counts.", "The d shell of Ba is wide enough to take in part of the neighbours' states, so its weight at the Fermi level can be too high.", "These states are calculated without spin–orbit coupling, which would split Au 5d and Ba 5p."], "values": {"filled_shells": {"Ba 5p": {"electrons_per_atom": 6.0, "centre_eV": -14.35, "lower_mark_eV": -14.6, "upper_mark_eV": -14.2}, "Ag 4d": {"electrons_per_atom": 9.9, "centre_eV": -5.07, "lower_mark_eV": -5.5, "upper_mark_eV": -4.3}, "Au 5d": {"electrons_per_atom": 9.8, "centre_eV": -4.6, "lower_mark_eV": -5.2, "upper_mark_eV": -4.1}}, "states_at_the_fermi_level_per_eV_per_atom": 0.74, "mean_states_per_eV_per_atom_in_ranges_from_the_fermi_level": {"−1.5 to 0 eV": 0.33, "−0.3 to 0 eV": 0.71, "0 to 0.3 eV": 0.77, "0 to 1.5 eV": 1.08}, "shares_at_the_fermi_level_percent": {"Ba 5d": 65, "Au 5d": 2, "the rest": 32}, "states_at_the_fermi_level_per_eV_per_atom_of_its_element": {"Ba 5d": 0.96, "Ag 4d": 0.026, "Au 5d": 0.039}}, "structure": {"cell": {"a": 4.525, "b": 4.935, "c": 12.284}, "sites": [["Ba", "1a", 0, 0, 0], ["Ba", "1b", 0, 0.5, 0.2649], ["Ba", "1c", 0.5, 0, 0.4893], ["Ba", "1d", 0.5, 0.5, 0.7681], ["Ag", "1a", 0, 0, 0.6994], ["Au", "1b", 0, 0.5, 0.5565], ["Au", "1c", 0.5, 0, 0.2101], ["Au", "1d", 0.5, 0.5, 0.0514]], "relaxed_in": "r²SCAN", "starting_structure": "a calculated one from the Alexandria database"}, "ground_state": {"method": "r²SCAN", "program": "our DFT code", "energy_above_hull_meV_per_atom": 3, "magnetic_order": "none"}, "notes_on_the_results": {"notes": ["Within 1.5 eV of the Fermi level the density of states, per eV and atom and averaged over about 0.1 eV, is highest (1.47) at +1.25 eV. Within 1.5 eV of the Fermi level it is lowest (0.030) at −1.45 eV."]}, "run_times": {"this_property": ["Our DFT code, r²SCAN single point with density of states, 2 runs (8 atoms, 168 k-points, 1,170-point k-mesh for the density of states): 41 to 54 s each on 16 vCPUs (AMD EPYC).", "Of these, the runs added for the analysis of the shells (methods run: r²SCAN) used 11 vCPU-minutes.", "Of these, the runs added for the analysis of the Fermi level (methods run: r²SCAN) used 14 vCPU-minutes.", "A calculation may also rest on runs that weren't added for it."]}}